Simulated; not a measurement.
{"step": "CH2C(O)CHO* + O* → CH2C(O)CO* + OH*", "face": "Cu(111)", "about": "Part of a network of reactions for the thermal atomic layer deposition of Cu on itself. The slab was cut from the crystal at rev-vdW-DF2's lattice (a = 3.608 Å), and is 6.2 Å thick, with its lowest 50% of atoms held. In rev-vdW-DF2's tests of this slab with Cl, CO and an adatom, a finer k-mesh than the energies' moved an energy of adsorption by up to 0.02 eV (1.4%), a wider cell (where the site was the same) by 0.03 eV (2.2%), and more held layers by 0.04 eV (3.0%), where the percentages are of those energies' mean size.", "method": "Plane-wave PAW DFT in our DFT code. rev-vdW-DF2 made the structures and vibrations, from starts that learned potentials proposed, and r²SCAN+rVV10, optB88-vdW and RPBE are single points on those structures. optB88-vdW is close kin to rev-vdW-DF2, so their agreement shows little, and RPBE has no dispersion, so it binds large fragments too weakly. A star marks what is adsorbed. Each fragment is alone in its cell on a clean face, where a film that grows is crowded and rough. Energies are electronic, with no zero-point energy unless they say so. The slab is Cu64, with its lowest 32 atoms held, in a cell of 0.90 nm² by 22.5 Å, with a dipole correction. Its k-mesh is 2×2 shifted for structures and 4×4 shifted for energies, which are extrapolated from a Gaussian smearing of 0.2 eV. Each energy had a search for lower electronic states. rev-vdW-DF2's also tested for a magnet, and the other methods have spin only where it found one. Wavenumbers are with the slab held still, so by the reduced mass the stretch of a bond to one of its atoms is too low, by up to about half where that atom is much the lighter. Reactants and products are each at their lowest found, and apart, from runs that aren't among those timed here. Atoms count as bonded within 1.22 times the sum of their covalent radii plus 0.1 Å, and hollows of different stacking aren't told apart.", "search": "The learned potential PET-MAD began 18 scans and 40 guesses with the bonds half made, and refined the lowest, which it also tried at 24 other places. Another learned potential climbed from 32 copies of the lowest tops. DFT tried 4 of the lowest paths, and a lower one may exist. Moves between sites and conformers are taken to be faster than the step. One calculator jumped between all these structures, which is the likely cause of any warning on its trajectory's energy.", "known_errors": ["Against 15 barriers of small molecules on Ru, Rh, Ir and NiAl, derived from measurements (three are those of functionals that match molecular beams, one of them RPBE), the mean absolute error was 0.41 eV (46% of the mean size) in rev-vdW-DF2, 0.50 (55%) in r²SCAN+rVV10, 0.35 (39%) in optB88-vdW and 0.16 (18%) in RPBE. On average rev-vdW-DF2 put the 7 from the gas 0.56 eV (77%) too low, the 5 splittings on the surface 0.29 eV (31%) too low and the 3 recombinations 0.28 eV (22%) too high. In rev-vdW-DF2, 29 differences between them of over 0.2 eV (0.87 on average) were 58% off, and 86% had the right sign. So rev-vdW-DF2 missed our pass mark (0.2 eV and 25%, with differences under 50% off and 85% right in sign). RPBE met it. Trends between faces are barely tested. No measured case had a halogen, a precursor or a large ligand, or was on Mo or a silicide.", "A random 162 steps were searched again on PET-MAD alone, about three times as hard and from another seed. In rev-vdW-DF2 its top was over 0.1 eV lower (about 14% of a typical barrier) in 24, and that much higher in 11. Only 10 of the lower ones were converged saddles that lead to the products, and those were at most 0.5 eV lower.", "As a test of the program alone, VASP made r²SCAN+rVV10 single points on the same structures for 1099 steps of smaller fragments without spin. Its barriers differed from our DFT code's by a mean 0.004 eV (0.6% of their mean size), and by at most 0.03."], "outcome": "The top is a saddle that was converged on DFT's forces, with a negative curvature along its mode. DFT relaxations from its two sides gave the structures before and after it. Those could stop at 0.05 eV/Å, so either may be a shelf and no true minimum.", "top_above_the_reactants_eV": {"rev-vdW-DF2": 1.22, "r²SCAN+rVV10": 1.39, "optB88-vdW": 1.3, "RPBE": 1.28, "range": "0.17 eV, 13% of their mean size (0.17 eV without RPBE)"}, "reaction_energy_eV": {"rev-vdW-DF2": -0.04, "r²SCAN+rVV10": -0.05, "optB88-vdW": 0.04, "RPBE": 0.03, "range": "0.09 eV, of values near zero (0.09 eV without RPBE)", "signs": "differ"}, "rates": {"about": "By transition-state theory, at kT/h over the highest in free energy of the top and the two sides, with no tunnelling, diffusion or count of equivalent paths. Where two fragments meet, a constant is per site, and is to be multiplied by both coverages. The adsorbate's atoms vibrate harmonically on a rigid slab, with imaginary modes and those under 50 cm⁻¹ raised to that, which understates the entropy of what is loosely bound.", "°C": [200, 300, 400], "forward": {"rev-vdW-DF2_zero_point_change_to_the_top_eV": -0.22, "rev-vdW-DF2_prefactor_over_the_top_at_300_°C_per_s": "1.9e+13", "log10_rate_constant_per_s": {"rev-vdW-DF2": [2.4, 4.4, 5.8], "r²SCAN+rVV10": [0.7, 3.0, 4.6], "optB88-vdW": [1.7, 3.8, 5.3], "RPBE": [1.9, 4.0, 5.4], "range": [1.7, 1.4, 1.2], "range_without_RPBE": [1.7, 1.4, 1.2]}}, "backward": {"rev-vdW-DF2_zero_point_change_to_the_top_eV": -0.15, "rev-vdW-DF2_prefactor_over_the_top_at_300_°C_per_s": "9.9e+12", "log10_rate_constant_per_s": {"rev-vdW-DF2": [1.1, 3.2, 4.7], "r²SCAN+rVV10": [-0.8, 1.6, 3.3], "optB88-vdW": [1.2, 3.3, 4.8], "RPBE": [1.3, 3.4, 4.8], "range": [2.1, 1.8, 1.5], "range_without_RPBE": [2.0, 1.7, 1.5]}}}, "in_rev-vdW-DF2": {"apart": {"CH2C(O)CHO*": "O to 3 Cu; O to 1 Cu", "O*": "O to 3 Cu", "CH2C(O)CO*": "C to 1 Cu (×2); O to 1 Cu", "OH*": "O to 3 Cu"}, "along_the_path": {"before": {"eV_against_the_top_on_the_structures_mesh": -1.14, "parting_C6–H7_Å": 1.11, "forming_H7–O9_Å": 2.66, "bonded": "C to 1 Cu (×2); O to 2 Cu; O to 1 Cu; O to 3 Cu"}, "top": {"eV_against_the_top_on_the_structures_mesh": 0.0, "parting_C6–H7_Å": 1.4, "forming_H7–O9_Å": 1.24, "bonded": "C to 1 Cu; O to 1 Cu; O to 3 Cu"}, "after": {"eV_against_the_top_on_the_structures_mesh": -1.3, "parting_C6–H7_Å": 2.92, "forming_H7–O9_Å": 0.97, "bonded": "C to 1 Cu (×3); O to 1 Cu; O to 3 Cu"}}, "at_the_top": {"bonds_to_the_slab_Å": {"C1–Cu(s)": [2.13], "O5–Cu(s)": [2.02], "O9–Cu(s)": [1.94, 1.94, 2.19]}, "own_bonds_Å": {"C1–H2": 1.09, "C1–H3": 1.09, "C1–C4": 1.41, "C4–O5": 1.28, "C4–C6": 1.56, "C6–H7": 1.4, "C6–O8": 1.21, "H7–O9": 1.24}, "bader_charge_e": -1.3, "bader_charges_e": {"C1": -0.17, "H2": 0.05, "H3": 0.06, "C4": 0.73, "O5": -1.1, "C6": 0.75, "H7": 0.39, "O8": -1.02, "O9": -0.99}, "work_function_eV": {"clean": 5.02, "with_it": 5.35}, "d_band_centre_of_the_bonded_atoms_when_clean_eV": -2.44, "largest_move_of_a_slab_atom_Å": 0.13, "wavenumbers_cm-1": "1480i 36 56 86 120 200 226 274 302 328 349 385 454 491 635 720 731 844 983 1059 1140 1227 1368 1439 1669 3013 3103", "structure_Å": "C1 0.00 0.00 2.22; H2 0.95 0.44 2.52; H3 -0.90 0.55 2.51; C4 -0.10 -1.41 2.22; O5 -1.17 -2.09 2.07; C6 1.24 -2.20 2.37; H7 2.40 -1.59 1.90; O8 1.34 -3.19 3.05; O9 3.39 -1.13 1.30; Cu(s) -0.07 -0.15 0.09; Cu(s) -1.40 -2.48 0.10; Cu(s) 3.77 -2.53 0.00; Cu(s) 2.45 -0.12 -0.06; Cu(s) 5.00 -0.23 0.12"}}, "run_times": ["a search for a fragment's poses with the learned potential PET-MAD (72 atoms): 572 s on 16 vCPUs (AMD EPYC).", "a search for a step's saddles with the learned potential PET-MAD (73 atoms): 1,086 s on 16 vCPUs (Intel Xeon).", "rev-vdW-DF2 search for a saddle and its ends in our DFT code, with the learned potential PET-MAD choosing the steps, 2 runs (73 atoms): 1,579 to 2,146 s each on 16 vCPUs (Intel Xeon).", "rev-vdW-DF2 relaxation of a slab in our DFT code (64 atoms): 33 s on 16 vCPUs (AMD EPYC).", "rev-vdW-DF2 single point on a slab in our DFT code, with a search for lower electronic states, 3 runs (64 to 73 atoms): 61 to 621 s each on 16 vCPUs (AMD EPYC, Intel Xeon).", "r²SCAN+rVV10 single point on a slab in our DFT code, with a search for lower electronic states, 2 runs (64 to 73 atoms): 156 to 169 s each on 16 vCPUs (AMD EPYC).", "optB88-vdW single point on a slab in our DFT code, with a search for lower electronic states, 2 runs (64 to 73 atoms): 51 to 58 s each on 16 vCPUs (AMD EPYC).", "RPBE single point on a slab in our DFT code, with a search for lower electronic states, 2 runs (64 to 73 atoms): 42 to 211 s each on 16 vCPUs (AMD EPYC, Intel Xeon).", "searches for saddles and their ends with a learned potential, and not DFT (73 atoms): 17 s on one shared H100.", "rev-vdW-DF2 force constants of an adsorbate by finite differences in our DFT code, 2 runs (73 atoms): 631 to 1,045 s each on 16 vCPUs (Intel Xeon)."]}